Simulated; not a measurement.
{"formula": "NH4BeF3", "space_group": "P2_1/c", "property": "spin–orbit splittings at the band edges", "method": {"name": "r²SCAN with spin–orbit coupling", "program": "dft", "known_error": "In our tests on 11 semiconductors with no atom heavier than tellurium, r²SCAN's split-off energies were typically 5% under the measured ones (in Carrier and Wei, arXiv:cond-mat/0403409), while its gaps are usually too narrow, and its spin splittings have had only one test against measurement (Sakano et al., arXiv:1205.3005)."}, "notes": ["The bands, and so the gap, were made self-consistent with spin–orbit coupling, with no atom moved.", "The crystal has an inversion, which with time reversal keeps every level twofold, so no band's spins are split.", "Coordinates of k are in the reciprocal axes of the conventional cell.", "The remaining notes are on the crystal's structure and ground state.", "The gap in r²SCAN+rVV10 is typically 20 to 30% too narrow, by our tests."], "structure": {"cell": {"a": 5.699, "b": 4.561, "c": 13.392, "beta": 114.58}, "sites": [["N", "4e", 0.1692, 0.2243, 0.3993], ["H", "4e", 0.0571, 0.0397, 0.3885], ["H", "4e", 0.0606, 0.0874, 0.8867], ["H", "4e", 0.2574, 0.2183, 0.347], ["H", "4e", 0.3141, 0.2279, 0.4782], ["Be", "4e", 0.4162, 0.1569, 0.1787], ["F", "4e", 0.1277, 0.2213, 0.1298], ["F", "4e", 0.4507, 0.738, 0.3934], ["F", "4e", 0.4539, 0.6848, 0.7056]], "relaxed_in": "r²SCAN+rVV10", "starting_structure": "a measured one from the Crystallography Open Database"}, "values": {"r²SCAN_gap_without_the_coupling_eV": 7.73, "r²SCAN_gap_with_the_coupling_eV": 7.73, "valence_top_at": "near k = (0, 0.42, 0)", "conduction_bottom_at": "Γ", "valence_spin_splitting_meV": 0, "valence_spin_splitting_coefficient_α_eV_Å": 0, "conduction_spin_splitting_meV": 0, "conduction_spin_splitting_coefficient_α_eV_Å": 0}, "ground_state": {"method": "r²SCAN+rVV10", "program": "dft", "energy_above_hull_meV_per_atom": 0, "magnetic_order": "none"}, "notes_on_the_results": {"notes": ["Without the coupling, neither edge is a threefold level that lies clear of the other bands, so no split-off energy is given.", "The remaining notes are on the crystal's structure and ground state.", "Its volume ends 7% smaller than in the measured structure from which it began. The calculation leaves out thermal and zero-point expansion.", "The crystal's relaxation began in space group Pc with 36 atoms in the primitive cell, and ended within 0.03 Å of the higher symmetry of space group P2_1/c."]}, "run_times": {"this_property": ["r²SCAN single point (36 atoms, 32 k-points): 15 s on 4 vCPUs (AMD EPYC).", "r²SCAN single point (36 atoms, 120 k-points): 12 s on 16 vCPUs (AMD EPYC).", "r²SCAN single point with band energies, 2 runs (36 atoms, 32 k-points): 9 s (bands at 19 k-points) and 15 s (bands at 88 k-points) on 16 vCPUs (AMD EPYC).", "r²SCAN+SOC single point with band energies (36 atoms, 32 k-points, with a search for the band edges over many further k-points): 38 s on 16 vCPUs (AMD EPYC).", "Together these used 21 vCPU-minutes."]}}